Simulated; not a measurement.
{"formula": "Al2O3", "space_group": "C2/c", "property": "electric field gradients and quadrupole couplings", "method": {"name": "r²SCAN", "program": "dft", "known_error": "In our tests on 74 crystals, 83 quadrupole couplings of various elements lay typically 10% from the measured ones, and within 25% four times in five, though small ones can be far off."}, "notes": ["The gradients are for atoms at rest. Vzz is the tensor's principal value of largest size. A coupling is the size of eQVzz/h, for the isotope's tabulated quadrupole moment Q (Stone, IAEA, INDC(NDS)-0833, 2021). A site's number counts its element's sites in the structure's order.", "The remaining notes are on the crystal's structure and ground state.", "The gap in r²SCAN is typically 20 to 30% too narrow, by our tests."], "caution": "Some of these results are doubtful; see the notes after them.", "structure": {"cell": {"a": 11.303, "b": 11.2, "c": 11.996, "beta": 102.61}, "sites": [["Al", "4e", 0, 0.1921, 0.25], ["Al", "4e", 0, 0.7023, 0.25], ["Al", "8f", 0.0736, 0.1904, 0.0004], ["Al", "8f", 0.1006, 0.445, 0.1638], ["Al", "8f", 0.1093, 0.0583, 0.6674], ["Al", "8f", 0.1594, 0.3171, 0.4264], ["Al", "8f", 0.162, 0.4305, 0.921], ["Al", "8f", 0.163, 0.0512, 0.4169], ["Al", "8f", 0.2455, 0.304, 0.7488], ["O", "8f", 0.0406, 0.0584, 0.9161], ["O", "8f", 0.042, 0.1908, 0.4129], ["O", "8f", 0.0513, 0.3123, 0.9093], ["O", "8f", 0.0521, 0.4394, 0.4072], ["O", "8f", 0.1232, 0.0718, 0.2578], ["O", "8f", 0.1246, 0.1945, 0.7373], ["O", "8f", 0.1256, 0.3066, 0.2531], ["O", "8f", 0.1272, 0.4242, 0.7522], ["O", "8f", 0.2082, 0.4478, 0.0783], ["O", "8f", 0.2118, 0.1728, 0.0954], ["O", "8f", 0.2173, 0.0621, 0.5779], ["O", "8f", 0.2344, 0.3116, 0.5846]], "relaxed_in": "r²SCAN", "starting_structure": "a calculated one from the Open Quantum Materials Database"}, "values": {"sites": {"Al1": {"Vzz_1e21_V_per_m2": -0.28, "asymmetry": 0.44, "Vzz_axis": "towards a neighbouring O", "isotope": "27Al", "quadrupole_coupling_size_MHz": 0.999, "highest_NQR_line_MHz": 0.29}, "Al2": {"Vzz_1e21_V_per_m2": 1.29, "asymmetry": 0.96, "Vzz_axis": "along b", "isotope": "27Al", "quadrupole_coupling_size_MHz": 4.59, "highest_NQR_line_MHz": 1.22}, "Al3": {"Vzz_1e21_V_per_m2": -2.68, "asymmetry": 0.7, "Vzz_axis": "at 26° to its shortest bond (to O)", "isotope": "27Al", "quadrupole_coupling_size_MHz": 9.49, "highest_NQR_line_MHz": 2.64}, "Al4": {"Vzz_1e21_V_per_m2": -2.22, "asymmetry": 0.73, "Vzz_axis": "at 32° to its shortest bond (to O)", "isotope": "27Al", "quadrupole_coupling_size_MHz": 7.88, "highest_NQR_line_MHz": 2.18}, "Al5": {"Vzz_1e21_V_per_m2": -1.27, "asymmetry": 0.51, "Vzz_axis": "at 19° to its shortest bond (to O)", "isotope": "27Al", "quadrupole_coupling_size_MHz": 4.5, "highest_NQR_line_MHz": 1.29}, "Al6": {"Vzz_1e21_V_per_m2": -2.62, "asymmetry": 0.41, "Vzz_axis": "towards a neighbouring O", "isotope": "27Al", "quadrupole_coupling_size_MHz": 9.29, "highest_NQR_line_MHz": 2.7}, "Al7": {"Vzz_1e21_V_per_m2": 0.82, "asymmetry": 0.34, "Vzz_axis": "at 66° to its shortest bond (to O)", "isotope": "27Al", "quadrupole_coupling_size_MHz": 2.9, "highest_NQR_line_MHz": 0.852}, "Al8": {"Vzz_1e21_V_per_m2": 0.97, "asymmetry": 0.79, "Vzz_axis": "at 19° to its shortest bond (to O)", "isotope": "27Al", "quadrupole_coupling_size_MHz": 3.43, "highest_NQR_line_MHz": 0.94}, "Al9": {"Vzz_1e21_V_per_m2": -1.05, "asymmetry": 0.45, "Vzz_axis": "at 56° to its shortest bond (to O)", "isotope": "27Al", "quadrupole_coupling_size_MHz": 3.72, "highest_NQR_line_MHz": 1.08}, "O1": {"Vzz_1e21_V_per_m2": -6.24, "asymmetry": 0.23, "isotope": "17O", "quadrupole_coupling_size_MHz": 3.86, "highest_NQR_line_MHz": 1.15}, "O2": {"Vzz_1e21_V_per_m2": 2.15, "asymmetry": 0.4, "isotope": "17O", "quadrupole_coupling_size_MHz": 1.33, "highest_NQR_line_MHz": 0.388}, "O3": {"Vzz_1e21_V_per_m2": -5.06, "asymmetry": 0.55, "isotope": "17O", "quadrupole_coupling_size_MHz": 3.13, "highest_NQR_line_MHz": 0.893}, "O4": {"Vzz_1e21_V_per_m2": -5.48, "asymmetry": 0.59, "isotope": "17O", "quadrupole_coupling_size_MHz": 3.39, "highest_NQR_line_MHz": 0.961}, "O5": {"Vzz_1e21_V_per_m2": 3.07, "asymmetry": 0.43, "isotope": "17O", "quadrupole_coupling_size_MHz": 1.9, "highest_NQR_line_MHz": 0.551}, "O6": {"Vzz_1e21_V_per_m2": -5.58, "asymmetry": 0.43, "isotope": "17O", "quadrupole_coupling_size_MHz": 3.46, "highest_NQR_line_MHz": 1.0}, "O7": {"Vzz_1e21_V_per_m2": 3.35, "asymmetry": 0.49, "isotope": "17O", "quadrupole_coupling_size_MHz": 2.08, "highest_NQR_line_MHz": 0.597}, "O8": {"Vzz_1e21_V_per_m2": 2.81, "asymmetry": 0.35, "isotope": "17O", "quadrupole_coupling_size_MHz": 1.74, "highest_NQR_line_MHz": 0.51}, "O9": {"Vzz_1e21_V_per_m2": -5.76, "asymmetry": 0.5, "isotope": "17O", "quadrupole_coupling_size_MHz": 3.56, "highest_NQR_line_MHz": 1.02}, "O10": {"Vzz_1e21_V_per_m2": -5.18, "asymmetry": 0.49, "isotope": "17O", "quadrupole_coupling_size_MHz": 3.2, "highest_NQR_line_MHz": 0.921}, "O11": {"Vzz_1e21_V_per_m2": 2.75, "asymmetry": 0.86, "isotope": "17O", "quadrupole_coupling_size_MHz": 1.7, "highest_NQR_line_MHz": 0.461}, "O12": {"Vzz_1e21_V_per_m2": 3.09, "asymmetry": 0.79, "isotope": "17O", "quadrupole_coupling_size_MHz": 1.91, "highest_NQR_line_MHz": 0.523}}}, "ground_state": {"method": "r²SCAN", "program": "dft", "energy_above_hull_meV_per_atom": 21, "magnetic_order": "none"}, "notes_on_the_results": {"notes": ["By Löwdin's projections, Al3's p orbital along the axis of Vzz holds 0.40 electrons, and the two across it 0.37 each on average; Al4's p orbital along the axis of Vzz holds 0.39 electrons, and the two across it 0.37 each on average; Al6's p orbital along the axis of Vzz holds 0.42 electrons, and the two across it 0.40 each on average. These counts move charge from anions to cations, so they compare only between sites with like neighbours, and to about 0.03 electron. In our tests an imbalance of under 0.2 electron followed the gradient poorly.", "Where the asymmetry is near 1, Vzz's sign and axis say little.", "The remaining notes are on the crystal's structure and ground state.", "The crystal lies 21 meV per atom above another structure of this formula, a measured one (COD 2300448) in space group R-3c."]}, "run_times": {"this_property": ["r²SCAN single point with electric field gradients (80 atoms, 50 k-points): 42 s on 16 vCPUs (Intel Xeon).", "r²SCAN single point (80 atoms, 50 k-points): 80 s on 16 vCPUs (Intel Xeon).", "Together these used 33 vCPU-minutes."]}}